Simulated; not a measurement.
{"formula": "SrGa2As2O7", "space_group": "R32", "property": "point defect", "of": {"defect": "Er on Sr's site"}, "method": {"name": "r²SCAN supercell at one k-point, searched from several starting structures in PBEsol, corrected for its size, and set against HSE06's band edges, with the 4f electrons of Er held in the core, as many as Er³⁺ has", "program": "VASP 6.6.1, with our DFT code for the band edges and the permittivity, and pydefect 0.10.1 for the correction", "known_error": "This sort of defect wasn't checked systematically, but donors' levels deeper than 0.1 eV were 0.4 eV from measured ones on average, and anion vacancies' 0.6 eV; any level at which the 4f shell of Er gains or loses an electron is missing, and so is any charge that needs one; formation energies were 0.5 eV off for Schottky and Frenkel pairs, nearly all in halides, and a like calculation of neutral oxygen vacancies was 0.8 eV off."}, "notes": ["Charges from +1 to −1 were calculated, in a supercell of 48 atoms whose images lie 10.1 Å apart. There, at one mean-value k-point, away from Γ, VASP relaxed eleven defect structures with PBEsol, and then, with r²SCAN, the best at each charge that the defect held. A relaxation stops, often at its first step in the second functional, once it is predicted to gain under 4 meV more in the first or 8 meV in the second, and that gain is counted. One that runs out of steps may have up to 50 meV left. The size correction (after Kumagai and Oba) uses a static permittivity of 5.5 to 11.3 by axis.", "The 4f electrons of Er are held in the core, so any band edge, level or trapping that they would bring is left out.", "The remaining notes are on the crystal's structure and ground state.", "The gap in r²SCAN is typically 20 to 30% too narrow, by our tests."], "caution": "Some of these results are doubtful; see the notes after them.", "structure": {"cell": {"a": 5.26, "c": 24.33}, "sites": [["Sr", "3a", 0, 0, 0], ["Ga", "6c", 0, 0, 0.4275], ["As", "6c", 0, 0, 0.231], ["O", "3b", 0, 0, 0.5], ["O", "18f", 0.0209, 0.4006, 0.9353]], "relaxed_in": "r²SCAN", "starting_structure": "a calculated one from the Open Quantum Materials Database"}, "values": {"host_band_gap_eV": 5.38, "stable_charges": [1, 0, -1], "transition_levels": [{"charges": "+1/0", "above_valence_band_eV": 3.07, "below_conduction_band_eV": 2.31, "kind": "electron localised at the defect"}, {"charges": "0/-1", "above_valence_band_eV": null, "below_conduction_band_eV": null}], "formation_energy_with_fermi_level_at_valence_band_top_eV": {"+1": -0.29, "0": 2.78, "-1": 7.36}, "formation_energy_with_fermi_level_in_mid_gap_eV": 2.4, "growth_for_these_energies": {"favours_the_defect": "most", "chemical_potentials_from_elements_at_0_K_eV": {"Er": -7.38, "Sr": -5.22}, "in_equilibrium_with": ["the phases into which the crystal would decompose, in its place", "elemental As", "solid SrAs₂O₄ (structure by analogy)", "solid ErAsO₄ from the Materials Project"]}, "unpaired_electrons_outside_4f_shells": {"+1": 0, "0": 1, "-1": 0}, "capture_of_a_carrier": {"charge_before": 0, "captures": "hole", "zero_phonon_line_eV": 3.07, "relaxation_energy_eV": 2.15, "mean_phonon_energy_meV": 36, "huang_rhys_factor": 58.9, "classical_barrier_to_nonradiative_capture_eV": 0.1, "emission_peak_if_radiative_eV": 0.92, "emission_width_at_300_K_eV": 0.84}}, "ground_state": {"method": "r²SCAN", "program": "our DFT code", "energy_above_hull_meV_per_atom": 10, "magnetic_order": "none"}, "notes_on_the_results": {"notes": ["The perfect crystal gains by a distortion that a defect or a carrier set off in another calculation, so it is probably unstable at 0 K, and these numbers are for the undistorted form.", "Aligned by the mean electrostatic potential, HSE06's valence-band top lies 0.53 eV below r²SCAN's, and its conduction-band bottom 0.37 eV above r²SCAN's, whose gap is 4.48 eV with the supercell's settings. Unless it is said below, a deep level stays put while those edges move, so its depth changes by that edge's shift.", "At the level (+1/0) the electron is localised on a single As (one with 3 O neighbours). Its energy is taken from the orbital that it fills, in the distorted cell with that orbital empty, since r²SCAN would spread it out, and moves with the conduction-band bottom from r²SCAN to HSE06. The level (0/−1) isn't settled, since if the localised electron comes out too deep, it comes out too near the conduction band. The crossing (+1/−1) doesn't depend on that, and lies 3.83 eV above the valence-band top.", "At a charge of +1, it has 6 O at 2.38 to 2.43 Å, where Sr had 6 O at 2.59 Å. At a charge of −1, it has 6 O at 2.01 to 2.60 Å, where Sr had 6 O at 2.59 Å, and one O atom has moved 1.0 Å towards the defect's site. At a charge of 0 the defect has the localised electron. 54% of its orbital is on one As, with 30% in all on three O nearby. The As's 3 bonds to O, of 1.78 to 1.85 Å, lengthen by between 0.00 and 0.96 Å. The As moves 0.51 Å relative to those neighbours. A bond breaks between one As and one O, which part from 1.85 to 2.81 Å.", "These energies put the crystal 10 meV per atom above its competing phases of other formulas, which is within the functional's error, so it is taken as level with them, which narrows the chemical potentials' range or fixes them.", "At a charge of 0 the defect can capture a hole from the valence-band top, which frees 3.07 eV. The atoms then move, by 6.7 amu^½ Å in mass-weighted distance, and give 2.15 eV to phonons, so the emission peaks at 0.92 eV. Of that relaxation, 0.39 eV is the correction for the cell's size, mostly for the ions' polarisation beyond it. The motion and its forces are only those within the cell. By the forces that set off that motion, the phonons' mean energy is 36 meV, and so the Huang–Rhys factor is 59. That makes the band 0.66 eV wide at half its height in the cold, and 0.84 eV at 300 K. The two states' parabolas cross 0.10 eV up, which is the classical barrier to capture without light. Any error in HSE06's gap passes into these energies. Stiff modes rule the phonons' mean energy, so the Huang–Rhys factor is a lower bound. This isn't the light of a transition within Er's own d or f shells, which wasn't calculated. The hole is taken from its band's edge, though by this method it first traps itself in this crystal, by 1.12 eV, which would lower the zero-phonon line by as much. In our tests in GaN, this method's emission peaks were 0.15 to 0.9 eV too low.", "By this method an electron also traps itself in the perfect crystal, by 0.95 eV, so no more than the rest of its depth binds it to the defect.", "These numbers aren't settled, and are only for information. Counted from the valence-band top, the runs put the level (0/−1) at 4.59 eV.", "O₂ is taken as no richer than at 1000 K and 1 bar, and all else is at 0 K. With the Fermi level less than 0.29 eV above the valence-band top its energy is below zero, so it would form until it had pushed the Fermi level back.", "Only the nearest neighbours are listed, so longer bonds may be left out. HSE06 often makes so wide a gap too narrow, by a few tenths of an eV or, in the widest, by over 2 eV, so levels may lie further from one edge or both than is given, and one just inside the true gap may be missed. The edges' error also passes into the formation energies of charged states, and of those with a shallow or localised carrier."]}, "run_times": {"this_property": ["Our DFT code, r²SCAN single point (12 atoms, 49 k-points): 8 s on 4 vCPUs (AMD EPYC).", "Our DFT code, HSE06 single point with band energies (12 atoms, 36 k-points, bands at 2 k-points): 37 s on 16 vCPUs (AMD EPYC).", "Our DFT code, r²SCAN single point with band energies (12 atoms, 108 k-points, bands at 4 k-points): 11 s on 4 vCPUs (AMD EPYC).", "Our DFT code, r²SCAN DFPT Γ-point phonons, permittivity and Born charges with their ground state (12 atoms, 49 k-points, further k-points of its own for the field's response): 16 s on 16 vCPUs (AMD EPYC).", "pydefect, finite-size charge corrections, 16 runs: 2 to 4 s each on 4 vCPUs (AMD EPYC), summing to 50 s.", "Its runs, timed or not, include those on the perfect crystal, and any on an element, but not those behind its hull of competing phases."]}}